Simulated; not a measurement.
{"formula": "ScRh3", "space_group": "P6_3/mmc", "property": "optical response and colour of a metal", "method": {"name": "r²SCAN", "program": "dft", "known_error": "In our tests on 21 metals, its reflectance near 633 nm missed the measured one by 4 percentage points in the median, but by 19 to 28 in copper, TiN and AuAl₂, and in an earlier test by 38 in VN."}, "notes": ["The spectrum is that of independent particles, without local fields or spin–orbit coupling. The free electrons' damping isn't calculated, but taken as 0.1 eV. The transitions between bands are smeared by 0.1 eV, and their lifetimes, which would smooth peaks and dips, are left out.", "A reflectance is a flat surface's at normal incidence, and the colour is that of its mirror reflection in daylight. They and ε are means over polarisations. The film is free-standing and has that mean ε, and the sunlight is AM1.5G. The sphere is far smaller than the wavelength, and a value for a range is a mean over photon energy. The dip is the lowest clear local minimum from 390 to 750 nm, and its place is only rough.", "The lowest plasmon is taken as the first energy at which ε₁ rises through zero with an ε₂ under 2, or under 5 if that zero is sharp. The strongest peak of energy loss can lie far higher. Over 8 eV ε₁ often grazes zero, so the plasmon can be many eV wide, and another zero could have counted. Its energy hasn't been tested against measurement."], "structure": {"cell": {"a": 5.557, "c": 4.448}, "sites": [["Sc", "2c", "1/3", "2/3", 0.25], ["Rh", "6h", 0.8368, 0.6736, 0.25]], "relaxed_in": "r²SCAN", "starting_structure": "a calculated one from the Alexandria database"}, "values": {"unscreened_plasma_energy_of_free_electrons_eV": 5.09, "least_unscreened_plasma_energy_over_polarisations_eV": 5.01, "polarisation_of_plasmon_and_onset": "none, as they are those of the mean ε", "lowest_plasmon_eV": 10.16, "interband_onset_eV": null, "reflectance_percent": {"450 nm": 57, "550 nm": 59, "633 nm": 62, "650 nm": 62}, "permittivity_at_633_nm": {"ε1": -4.2, "ε2": 28}, "dip_in_reflectance": {"wavelength_nm": 400, "reflectance_percent": 55}, "interband_ε2": {"0.5 eV": 79, "0.75 eV": 59, "1 eV": 50, "1.25 eV": 45, "1.5 eV": 35, "2 eV": 27, "3 eV": 18, "5 eV": 9.3}, "plasmonic_quality_−ε1/ε2_at_633_nm": 0.15, "colour_CIELAB": {"L*": 82, "a*": 1, "b*": 2, "C*": 2}, "sunlight_absorbed_by_an_opaque_piece_percent": 35, "daylight_through_a_10_nm_film_percent": 16, "width_of_hyperbolic_range_eV": 0.0, "absorption_of_a_small_sphere_in_water_um2_per_um3": {"400 to 700 nm": 12, "700 to 1350 nm": 3.7}, "mean_interband_ε2_from_800_to_2500_nm": 51}, "ground_state": {"method": "r²SCAN", "program": "dft", "energy_above_hull_meV_per_atom": 28, "magnetic_order": "none"}, "notes_on_the_results": {"notes": ["The free electrons' plasma energy is 5.09 eV (5.0 across c and 5.2 along c). With the transitions between bands, the lowest plasmon lies at 10.16 eV, where the mean ε₁ rises through zero and ε₂, with the free electrons' part, is 1.0.", "The mean ε₂ of the transitions between bands is already over 1 at 0.3 eV, the lowest energy that is looked at, so no onset is given. A clear window, in which it stays under 1 just above the plasmon, is looked for only where the plasmon lies under 5 eV.", "At 633 nm, by axis, ε is −7.2 + 24i across c and 1.7 + 35i along c.", "The absorption of a small sphere of it in water has no strong, clear peak between 0.5 and 5 eV, but rises to 48 μm² per μm³ by 5 eV. The sphere's plasmon needs ε₁ near −3.5 and a small ε₂.", "From 2.79 eV to 3.32 eV, ε₁ is negative for one polarisation and positive for another, and that is the widest of several such stretches. But to count as hyperbolic it has to be larger in size than ε₂ in both, and no such range is 0.05 eV wide. Within that stretch it comes nearest at 3.16 eV, where ε is 3.2 + 21i across c and −6.9 + 14i along c.", "The remaining notes are on the crystal's structure and ground state.", "The crystal lies 28 meV per atom above another structure of this formula, a measured one (COD 2310176) in space group Pm-3m."]}, "run_times": {"this_property": ["r²SCAN single point with independent-particle optics (8 atoms, 640 k-points, 140 bands, k·p interpolation between the k-points): 3.1 min on 4 vCPUs (Intel Xeon)."]}}